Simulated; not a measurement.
{"formula": "K2Mg(CO3)2", "space_group": "R-3m", "property": "refractive index and optical absorption", "method": {"name": "r²SCAN by independent particles, moved to HSE06's gap, without excitons, local fields, phonons or spin–orbit coupling", "program": "dft", "known_error": "In our tests on 54 crystals with direct gaps over 1.2 eV, it missed the refractive index measured below the gap by 3% on average, while Abbe numbers were about a quarter too high, and absorption near the edge was often only half the measured."}, "notes": ["Local fields, which are strong in a molecule or a molecular ion, would lower the index most along its bonds, and can halve the birefringence, though they hardly changed a carbonate's.", "The onsets share the error of HSE06's gap. In our tests on 19 crystals other than halides to which it gave over 6 eV, HSE06 missed the measured gap, mostly an edge of absorption, by 0.65 eV on average, and was usually too narrow.", "The remaining notes are on the crystal's structure and ground state.", "The gap in r²SCAN is typically 20 to 30% too narrow, by our tests."], "values": {"refractive_index_at_long_wavelengths": 1.59, "electronic_permittivity": 2.52, "refractive_index_at_589_nm": 1.6, "refractive_index_at_589_nm_by_polarisation": {"across c": 1.65, "along c": 1.49}, "birefringence_at_long_wavelengths": 0.15, "birefringence_at_589_nm": 0.157, "abbe_number": 74, "onset_of_direct_absorption_at_1_per_μm_eV": 7.61, "onset_above_band_gap_eV": 1.43, "onset_of_direct_absorption_at_10_per_μm_eV": 8.4, "direct_absorption_at_589_nm_per_μm": 0, "efficiency_of_an_ideal_solar_cell_0.5_μm_thick_by_direct_absorption_percent": 0.0}, "structure": {"cell": {"a": 5.154, "c": 17.183}, "sites": [["K", "6c", 0, 0, 0.2103], ["Mg", "3a", 0, 0, 0], ["C", "6c", 0, 0, 0.404], ["O", "18h", 0.1443, 0.8557, 0.5947]], "relaxed_in": "r²SCAN", "starting_structure": "a calculated one from the Materials Project"}, "ground_state": {"method": "r²SCAN", "program": "dft", "energy_above_hull_meV_per_atom": 0, "magnetic_order": "none"}, "notes_on_the_results": {"notes": ["Every transition is moved up by 1.28 eV, which makes the least direct gap 6.18 eV, as in HSE06. That is also its band gap.", "The transition across r²SCAN's least direct gap, at Γ, is forbidden or nearly so: its Kane energy 2|p|²/m is under 0.01 eV. The first transition at that point whose mean Kane energy is 1 eV or more lies 2.30 eV higher.", "Direct absorption that is under 1 per μm, but can still matter in a thick piece, begins at the least direct gap of 6.18 eV.", "Some polarisation reaches 1 per μm at 7.54 eV, and at 8.75 eV all of them do, a spread of 1.22 eV. By axis, it is first reached at 7.54 eV across c and 8.75 eV along c.", "Up to 13 eV, the mean ε₂, smoothed, has peaks of 4.9 at 9.0 eV and 2.5 at 12.6 eV.", "The remaining notes are on the crystal's structure and ground state.", "The crystal's relaxation began in space group C2/m with 11 atoms in the primitive cell, and ended within 0.03 Å of the higher symmetry of space group R-3m."]}, "run_times": {"this_property": ["HSE06 single point with band energies (11 atoms, 45 k-points, bands at 1 k-point): 13 s on 16 vCPUs (AMD EPYC).", "r²SCAN single point with independent-particle optics, 2 runs (11 atoms, 144 k-points): 11 s (1 k-point for the optics, 20 empty bands) and 4.3 min (31 empty bands) on 4 vCPUs (AMD EPYC).", "Together these used 22 vCPU-minutes."]}}